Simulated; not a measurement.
{"formula": "C10H8Dy2N4O14S", "space_group": "C2/c", "property": "point defect", "of": {"defect": "N vacancy", "site_is_one_of": [["N", "8f", 0.0939, 0.4591, 0.4961], ["N", "8f", 0.1054, 0.2897, 0.1134]]}, "method": {"name": "DD-RSH-CAM supercell at one k-point, with the atoms held where r²SCAN+rVV10 left them after a search in PBEsol, and corrected for its size", "program": "VASP 6.6.1, with our DFT code for the band gap and the permittivities, and pydefect 0.10.1 for the correction", "known_error": "Seven anion vacancies' levels were 0.2 eV from measured ones on average."}, "notes": ["Charges from +3 to −1 were calculated, in a supercell of 156 atoms whose images lie 11.0 Å apart. There, at one mean-value k-point, away from Γ, VASP relaxed 16 defect structures with PBEsol, and then, with r²SCAN+rVV10, the best at each charge that the defect held. A relaxation stops, often at its first step in the second functional, once it is predicted to gain under 4 meV more in the first or 8 meV in the second, and that gain is counted. One that runs out of steps may have up to 50 meV left. The size correction (after Kumagai and Oba) uses a static permittivity of 4.7 to 6.1 by axis.", "Only the nearest neighbours are listed, so longer bonds may be left out.", "The remaining notes are on the crystal's structure and ground state.", "Dy is calculated as trivalent, with its 4f electrons held in the core, so their moment and levels are left out. Its PAW file is pslibrary's, regenerated with an added f projector that was set by agreement with VASP.", "The gap in r²SCAN+rVV10 is usually too narrow, but the 4f levels that are left out, above all Pr's and Tb's, can really lie inside a wide gap, and make the real one narrower still."], "caution": "Some of these results are doubtful; see the notes after them.", "values": {"host_band_gap_eV": 6.32, "stable_charges": [1, 0, -1], "transition_levels": [{"charges": "+1/0", "above_valence_band_eV": 1.9, "below_conduction_band_eV": 4.42}, {"charges": "0/-1", "above_valence_band_eV": 4.61, "below_conduction_band_eV": 1.71}]}, "structure": {"cell": {"a": 20.935, "b": 6.584, "c": 12.869, "beta": 108.91}, "sites": [["Dy", "8f", 0.1474, 0.0662, 0.2858], ["C", "8f", 0.0823, 0.4764, 0.0876], ["C", "8f", 0.1261, 0.3894, 0.9596], ["C", "8f", 0.1322, 0.2323, 0.0337], ["C", "8f", 0.1543, 0.4241, 0.8696], ["C", "8f", 0.1646, 0.0318, 0.0446], ["O", "8f", 0.0413, 0.1101, 0.6999], ["O", "8f", 0.0493, 0.1426, 0.333], ["O", "8f", 0.1599, 0.3958, 0.3424], ["O", "8f", 0.173, 0.2744, 0.8255], ["O", "8f", 0.169, 0.0627, 0.633], ["O", "8f", 0.186, 0.041, 0.4728], ["O", "8f", 0.2385, 0.4012, 0.6809], ["N", "8f", 0.0939, 0.4591, 0.4961], ["N", "8f", 0.1054, 0.2897, 0.1134], ["H", "8f", 0.058, 0.4297, 0.6327], ["H", "8f", 0.0795, 0.3244, 0.4563], ["H", "8f", 0.2203, 0.4089, 0.7416], ["H", "8f", 0.2154, 0.2785, 0.6426], ["S", "4e", 0, 0.013, 0.25]], "relaxed_in": "r²SCAN+rVV10", "starting_structure": "a measured one from the Crystallography Open Database"}, "ground_state": {"method": "r²SCAN+rVV10", "program": "our DFT code", "energy_above_hull_meV_per_atom": 103, "magnetic_order_without_4f_moments": "none"}, "notes_on_the_results": {"notes": ["VASP then ran DD-RSH-CAM on three of the defect's structures and on the perfect cell, with the atoms held. Those are the states that were stable in r²SCAN or might become so, and the hybrid hasn't tested any other charge. The valence-band top is the perfect cell's highest level, moved by r²SCAN's step from its k-point to the true top, and the gap of 6.3 eV is DD-RSH-CAM's by our DFT code. The 4f electrons of Dy are held in the core, so any band edge, level or trapping that they would bring is left out. DD-RSH-CAM's share of exact exchange falls from 100% at short range to 36% at long range, which is the inverse of the crystal's electronic permittivity, and is half way between at 0.4 Å.", "As the Fermi level rises through the gap, the defect's charge goes from +1 to 0, then −1. (+1/0) lies 1.90 eV above the valence-band top and 4.42 eV below the conduction-band bottom. (0/−1) lies 4.61 eV above the valence-band top and 1.71 eV below the conduction-band bottom.", "Counting from the valence-band top, the study from r²SCAN+rVV10's energies, in HSE06's gap of 4.5 eV, has (+1/0) at 0.95 eV; (0/−1) at 3.37 eV. That puts (+1/0) 3.57 eV and (0/−1) 1.15 eV below HSE06's conduction-band bottom.", "At a charge of +1, its 2 nearest C (at first 1.32 to 1.37 Å away) move by up to 0.1 Å outwards and 0.1 Å inwards. At a charge of 0, with one unpaired electron and 66% of the atoms' spin on two C, one H atom nearby moves 1.1 Å towards the site, and then has 1 C at 1.08 Å. At a charge of −1, one H atom nearby moves 1.2 Å towards the site, and then has 1 C at 1.08 Å.", "At a charge of +1, DD-RSH-CAM leaves a force of 1.2 eV/Å, net of any in the perfect cell, on an atom, so that state might gain up to some tenths of an eV by relaxing.", "It didn't settle on every site, so a lower one may have been missed.", "In the study in r²SCAN, the last hole at a charge of +1 is bound hardly more deeply, if at all, than one that traps itself in the perfect crystal, which gains 0.93 eV with its self-interaction avoided. So it may belong or pass to the host, and that charge may not be stable. In our tests on nine oxides of Zn, Cd or main-group metals, DD-RSH-CAM's gap was always wider than the measured one, by 0.7 eV on average. So this gap may be too wide, and levels may lie nearer one edge or both than is given."]}, "run_times": {"this_property": ["Our DFT code, r²SCAN DFPT permittivity and Born charges with their ground state (78 atoms, 16 k-points): 14 min on 16 vCPUs (Intel Xeon).", "Our DFT code, RPA@r²SCAN dielectric matrix at one q-point with its ground state (78 atoms, 3 k-points, 3,500 empty bands, 100 eV screening cutoff): 8.5 min on 16 vCPUs (Intel Xeon).", "Our DFT code, DD-RSH-CAM single point (78 atoms, 9 k-points): 4.4 min on 32 vCPUs (Intel Xeon).", "Our DFT code, DD-RSH-CAM's screened stand-in single point with band energies (78 atoms, 9 k-points, bands at 1 k-point): 6.4 min on 32 vCPUs (Intel Xeon).", "Our DFT code, r²SCAN single point, 2 runs (78 atoms): 14 s (16 k-points) and 15 s (60 k-points) on 16 vCPUs.", "Our DFT code, r²SCAN single point with band energies, 3 runs (78 atoms): from 14 s (16 k-points, bands at 5 k-points) to 19 s (30 k-points, bands at 4 k-points) on 16 vCPUs, summing to 52 s.", "Our DFT code, HSE06 single point with band energies (78 atoms, 9 k-points, bands at 1 k-point): 4.7 min on 32 vCPUs (Intel Xeon).", "Our DFT code, r²SCAN DFPT Γ-point phonons, permittivity and Born charges with their ground state (78 atoms, 16 k-points): 2.7 h on 16 vCPUs (AMD EPYC).", "pydefect, finite-size charge corrections, 16 runs: 2 to 4 s each on 4 vCPUs, summing to 43 s.", "Its runs, timed or not, include those on the perfect crystal, and the semilocal search for the defect's structures."]}}